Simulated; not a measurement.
{"formula": "Ca2FeAlAsO3", "space_group": "P4/nmm", "property": "Bader charges", "method": {"name": "r²SCAN, with Bader's analysis of the density", "program": "our DFT code", "known_error": "In our tests on over 100 crystals, our DFT code's and VASP's mean charges of an element differed by 0.01 e in the median, and by about 0.3 e at most, in perchlorates, where our DFT code's match a calculation with all the electrons."}, "notes": ["Sites are numbered by element in the order of the structure's list, and are given only where an element's atoms differ by 0.05 e or more.", "A Bader charge is not an oxidation state: in a salt it's usually smaller, and in an alloy it also counts how the atoms share the space.", "Our own script averages the atoms' charges, and gives any maximum of the density on a bond between two like atoms of a non-metal or metalloid to those atoms.", "Electrons between the atoms, as in an electride, count as an atom's unless the density has a maximum there.", "The remaining notes are on the crystal's structure and ground state.", "In square sheets of Fe in tetrahedra, r²SCAN gives moments that are too large, and often a gap. Real crystals with such sheets are mostly metals, with smaller moments or, as in FeSe and LiFeAs, no magnetic order.", "r²SCAN can give a metal moments that are too large, or that the real one lacks, and can choose the wrong order."], "caution": "The crystal's structure or ground state is in some doubt; see the notes after the results.", "values": {"mean_charges_e": {"Ca": 1.54, "Fe": 0.45, "Al": 2.56, "As": -1.17, "O": -1.64}, "charges_of_unlike_sites_e": {"Ca1": 1.5, "Ca2": 1.59, "O1": -1.61, "O2": -1.66}, "mean_basin_volumes_Å3": {"Ca": 11.8, "Fe": 12.4, "Al": 3.4, "As": 25.4, "O": 14.0}}, "structure": {"origin_choice": 2, "cell": {"a": 3.7, "c": 15.618}, "sites": [["Ca", "2c", 0.25, 0.25, 0.2051], ["Ca", "2c", 0.25, 0.25, 0.4202], ["Fe", "2a", 0.75, 0.25, 0], ["Al", "2c", 0.25, 0.25, 0.6794], ["As", "2c", 0.25, 0.25, 0.8987], ["O", "2c", 0.25, 0.25, 0.5646], ["O", "4f", 0.75, 0.25, 0.3001]], "relaxed_in": "r²SCAN", "starting_structure": "a calculated one from the Materials Cloud three-dimensional crystals database, as copied in the data set Massive Atomic Diversity"}, "ground_state": {"method": "r²SCAN", "program": "our DFT code", "energy_above_hull_meV_per_atom": 0, "magnetic_order": "antiferromagnetic"}, "notes_on_the_results": {"notes": ["The remaining notes are on the crystal's structure and ground state.", "In its magnetic order, a distortion strains the crystal by up to 1.0% and shifts atoms by up to 0.09 Å, which is averaged out in the structure that is given."]}, "run_times": {"this_property": ["Our DFT code, r²SCAN single point with Bader charges (32 atoms, 200 k-points, spin-polarised): 1.8 min on 16 vCPUs (Intel Xeon)."]}}